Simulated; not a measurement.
{"formula": "KCuPdO2", "space_group": "Imma", "property": "Bader charges", "method": {"name": "r²SCAN, with Bader's analysis of the density", "program": "our DFT code", "known_error": "In our tests on over 100 crystals, our DFT code's and VASP's mean charges of an element differed by 0.01 e in the median, and by about 0.3 e at most, in perchlorates, where our DFT code's match a calculation with all the electrons."}, "notes": ["A Bader charge is not an oxidation state: in a salt it's usually smaller, and in an alloy it also counts how the atoms share the space.", "Our own script averages the atoms' charges, and gives any maximum of the density on a bond between two like atoms of a non-metal or metalloid to those atoms.", "The remaining notes are on the crystal's structure and ground state.", "r²SCAN binds monovalent Cu in oxides too weakly against divalent Cu and the metal, by about 0.1 eV for each Cu atom in our test against measurement. So it makes Cu₂O unstable against CuO and Cu, though the real one is stable.", "r²SCAN puts Cu's and Ag's filled d levels too high, so such a compound's gap is typically 0.8 to 1.5 eV too narrow, and can close."], "structure": {"cell": {"a": 5.801, "b": 6.427, "c": 9.004}, "sites": [["K", "4e", 0, 0.25, 0.6095], ["Cu", "4a", 0, 0, 0], ["Pd", "4c", 0.25, 0.25, 0.25], ["O", "8h", 0, 0.0385, 0.1975]], "relaxed_in": "r²SCAN", "starting_structure": "a calculated one, made by putting other elements into a structure from the Materials Project or the Crystallography Open Database and relaxing it with the learned potential PET-OMat"}, "values": {"mean_charges_e": {"K": 0.82, "Cu": 0.53, "Pd": 0.73, "O": -1.04}, "mean_basin_volumes_Å3": {"K": 20.8, "Cu": 18.5, "Pd": 18.6, "O": 13.0}}, "ground_state": {"method": "r²SCAN", "program": "our DFT code", "energy_above_hull_meV_per_atom": 35, "magnetic_order": "none"}, "run_times": {"this_property": ["Our DFT code, r²SCAN single point with Bader charges (10 atoms, 240 k-points): 20 s on 4 vCPUs (Intel Xeon)."]}}